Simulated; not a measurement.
{"formula": "CaTeO3", "space_group": "P2_1/c", "property": "effective masses", "method": {"name": "r²SCAN without spin–orbit coupling or phonons, as the bare bands' conductivity masses, averaged over each edge's carriers at 300 K", "program": "The DFT code and BoltzTraP2 26.3.1", "known_error": "We have no test on bands as narrow as its holes', whose masses depend strongly on the functional, and whose real carriers often hop as small polarons, while in our tests the electrons' masses of 12 semiconductors were 8% off HSE06's."}, "notes": ["A carrier's mass is the harmonic mean over directions.", "The distance to the next band is the least at one k-point, among the states within 0.1 eV of the edge.", "A density-of-states mass gives the effective density of states at 300 K, and can lie under the conductivity mass where a band isn't parabolic.", "Values are capped at 50 mₑ. A heavier mass is only rough, and the interpolation's noise can make it far too light.", "The remaining notes are on the crystal's structure and ground state.", "A real form can lie above another if it is made at high pressure or temperature. DFT can also misrank two forms, as r²SCAN puts rutile above anatase, and hcp Co above bcc.", "The gap in r²SCAN is typically 20 to 30% too narrow, by our tests."], "caution": "The crystal's structure or ground state is in some doubt; see the notes after the results.", "values": {"electron_mass_mₑ": 2.1, "electron_masses_by_direction_mₑ": {"along a": 1.2, "along b": 1.8, "normal to the ab plane": "over 50"}, "electron_density_of_states_mass_mₑ": 3.0, "effective_density_of_conduction_states_at_300_K_per_cm3": 1.3e+20, "conduction_bottom_at": "Γ", "distance_to_the_next_conduction_band_eV": 0.0, "hole_mass_mₑ": 5.3, "hole_masses_by_direction_mₑ": {"at 18° from the normal to the bc plane": 4.3, "along b": 5.3, "at 18° from c": 6.9}, "hole_density_of_states_mass_mₑ": 4.3, "effective_density_of_valence_states_at_300_K_per_cm3": 2.2e+20, "valence_top_at": "Γ", "distance_to_the_next_valence_band_eV": 0.0}, "structure": {"cell": {"a": 8.51, "b": 5.687, "c": 22.642, "beta": 110.7}, "sites": [["Ca", "4e", 0.0046, 0.1551, 0.3163], ["Ca", "4e", 0.021, 0.2304, 0.0587], ["Ca", "4e", 0.2963, 0.1709, 0.2237], ["Te", "4e", 0.2566, 0.6618, 0.336], ["Te", "4e", 0.3093, 0.2467, 0.4875], ["Te", "4e", 0.3263, 0.7329, 0.1255], ["O", "4e", 0.0771, 0.7405, 0.8589], ["O", "4e", 0.1473, 0.5846, 0.6292], ["O", "4e", 0.154, 0.0707, 0.7757], ["O", "4e", 0.193, 0.0082, 0.0082], ["O", "4e", 0.1631, 0.0216, 0.4976], ["O", "4e", 0.2079, 0.6023, 0.7744], ["O", "4e", 0.2367, 0.046, 0.6454], ["O", "4e", 0.245, 0.2753, 0.4006], ["O", "4e", 0.4689, 0.6582, 0.7046]], "relaxed_in": "r²SCAN", "starting_structure": "a measured one from the Crystallography Open Database"}, "ground_state": {"method": "r²SCAN", "program": "dft", "energy_above_hull_meV_per_atom": 15, "magnetic_order": "none"}, "notes_on_the_results": {"notes": ["Electrons, whose edge lies at Γ: 1.17 mₑ along a, 1.76 along b and 2600 normal to the ab plane, with a harmonic mean of 2.10. Their density-of-states mass, with all bands and valleys, is 3.05 mₑ. Two bands meet at the edge.", "The remaining notes are on the crystal's structure and ground state.", "The crystal lies 15 meV per atom above another structure of this formula, in space group P4_3."]}, "run_times": {"this_property": ["r²SCAN single point with band energies, 5 runs (60 atoms, 12 k-points): from 32 s (bands at 21 k-points) to 3.9 min (bands at 320 k-points) on 16 vCPUs (AMD EPYC), summing to 11 min.", "BoltzTraP2, band interpolation and Boltzmann transport (60 atoms, 15 bands, 198 irreducible k-points): 4 s on 4 vCPUs (Intel Xeon).", "Together these used 2.9 vCPU-hours."]}}